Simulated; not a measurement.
{"formula": "NaNbO(SeO3)2", "space_group": "Cmc2_1", "property": "band gap under pressure", "method": {"name": "r²SCAN+rVV10, from cells of slightly less and more volume with the shape and atoms relaxed, at 0 K", "program": "dft", "known_error": "In our tests of r²SCAN on nine mostly stiff crystals without moments, the gap's dE/d ln V was on average 1.0 eV from the measured one and its dE/dP 7 meV per GPa, though a soft crystal's error per GPa can be many times that."}, "notes": ["Its molecules, chains or layers are only weakly bound to one another, so the modulus, and any slope per GPa, is rough.", "The remaining notes are on the crystal's structure and ground state.", "In a wide-gap oxide of Ti, V, Nb, Ta, Mo or W, the gap in r²SCAN+rVV10 is typically 0 to 15% below the measured edge of absorption, by our tests."], "values": {"gap_slope_with_pressure_meV_per_GPa": -50.7, "gap_slope_with_log_volume_eV": 1.88, "least_direct_gap_slope_with_log_volume_eV": 1.69, "hydrostatic_bulk_modulus_GPa": 37.1}, "structure": {"cell": {"a": 10.868, "b": 7.574, "c": 7.326}, "sites": [["Na", "4a", 0, 0.0304, 0], ["Nb", "4a", 0, 0.4871, 0.466], ["Se", "8b", 0.2069, 0.2259, 0.7377], ["O", "4a", 0, 0.411, 0.2301], ["O", "8b", 0.1281, 0.3268, 0.9189], ["O", "8b", 0.1293, 0.3225, 0.5526], ["O", "8b", 0.1406, 0.03, 0.7416]], "relaxed_in": "r²SCAN+rVV10", "starting_structure": "a calculated one from the Materials Project"}, "ground_state": {"method": "r²SCAN+rVV10", "program": "dft", "energy_above_hull_meV_per_atom": 0, "band_gap_eV": 3.17, "magnetic_order": "none"}, "notes_on_the_results": {"notes": ["With 2% less and more volume (steps of 0.02 in ln V), and the shape and atoms relaxed, the pressure changes by +0.80 and −0.68 GPa, which is a bulk modulus of 37.1 GPa. Each 1% of volume changes a by 0.39%, b by 0.48% and c by 0.14%.", "The r²SCAN+rVV10 gap changes by −39 meV when squeezed and by +36 meV when stretched, so dE/d ln V is 1.88 eV and dE/dP is −50.7 meV per GPa.", "The least direct gap changes by −35 meV when squeezed and by +32 meV when stretched, so its dE/d ln V is 1.69 eV and its dE/dP is −45.6 meV per GPa."]}, "run_times": {"this_property": ["r²SCAN+rVV10 relaxation in a fixed cell, 6 runs (22 atoms, 128 k-points): from 22 s (4 steps) to 46 s (7 steps) on 16 vCPUs (AMD EPYC), summing to 3.1 min.", "r²SCAN+rVV10 single point with band energies, 3 runs (22 atoms, 36 k-points, bands at 36 k-points): 11 to 15 s each on 16 vCPUs (AMD EPYC), summing to 37 s.", "Together these used 59 vCPU-minutes."]}}